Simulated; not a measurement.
{"formula": "Fe2PdCl6", "space_group": "C2/c", "property": "electric field gradients and quadrupole couplings", "method": {"name": "r²SCAN+U+rVV10 (U = 2.5 eV on Fe)", "program": "dft", "known_error": "In our tests on 74 crystals, none a known magnet or with a U, 83 quadrupole couplings lay typically 10% from the measured ones, but small ones can be far off, and in four salts with nearly degenerate d orbitals Fe's Mössbauer splittings were mostly 1.6 to 3 times too large."}, "notes": ["The gradients are for atoms at rest. Vzz is the tensor's principal value of largest size. A coupling is the size of eQVzz/h, for the isotope's tabulated quadrupole moment Q (Stone, IAEA, INDC(NDS)-0833, 2021). A site's number counts its element's sites in the structure's order.", "The gradients are those of the magnetic state, whose order, uneven filling of the orbitals or slight distortion can give a site a gradient or an asymmetry that the structure's symmetry forbids. Where it makes a site's atoms differ, the largest is given. An NQR line leaves out the hyperfine field of that order, which would split it.", "The remaining notes are on the crystal's structure and ground state.", "In our tests on five chlorides and bromides, the gap in r²SCAN with a U was up to 1.5 eV too narrow.", "r²SCAN+U+rVV10 can choose the wrong magnetic order, or give one to a crystal that really has none."], "caution": "Some of these results are doubtful; see the notes after them.", "structure": {"cell": {"a": 11.713, "b": 10.271, "c": 7.128, "beta": 90.35}, "sites": [["Fe", "8f", 0.1845, 0.0706, 0.299], ["Pd", "4e", 0, 0.4074, 0.25], ["Cl", "8f", 0.12, 0.4242, 0.6545], ["Cl", "8f", 0.1185, 0.0926, 0.6046], ["Cl", "8f", 0.1285, 0.2565, 0.134]], "relaxed_in": "r²SCAN+U+rVV10 (U = 2.5 eV on Fe)", "starting_structure": "a calculated one from the Alexandria database"}, "values": {"sites": {"Fe": {"Vzz_1e21_V_per_m2": 17.3, "asymmetry": 0.2}, "Pd": {"Vzz_1e21_V_per_m2": null}, "Cl1": {"Vzz_1e21_V_per_m2": 16.4, "asymmetry": 0.59, "Vzz_axis": "towards a neighbouring Pd", "isotope": "35Cl", "quadrupole_coupling_size_MHz": 32.3, "highest_NQR_line_MHz": 17.1}, "Cl2": {"Vzz_1e21_V_per_m2": 8.83, "asymmetry": 0.9, "Vzz_axis": "at 35° to its shortest bond (to Fe)", "isotope": "35Cl", "quadrupole_coupling_size_MHz": 17.4, "highest_NQR_line_MHz": 9.83}, "Cl3": {"Vzz_1e21_V_per_m2": 16.9, "asymmetry": 0.56, "Vzz_axis": "towards a neighbouring Pd", "isotope": "35Cl", "quadrupole_coupling_size_MHz": 33.4, "highest_NQR_line_MHz": 17.5}}}, "ground_state": {"method": "r²SCAN+U+rVV10", "program": "dft", "energy_above_hull_meV_per_atom": 103, "magnetic_order": "antiferromagnetic"}, "notes_on_the_results": {"notes": ["In 10²¹ V/m², Vzz comes out as −26.0 (asymmetry 0.00) at Pd. That isn't given as a value, since it's what is left of large parts that cancel, on which our codes have disagreed.", "By Löwdin's projections, Cl1's p orbital along the axis of Vzz holds 1.65 electrons, and the two across it 1.91 each on average; Cl2's p orbital along the axis of Vzz holds 1.78 electrons, and the two across it 1.90 each on average; Cl3's p orbital along the axis of Vzz holds 1.65 electrons, and the two across it 1.92 each on average. These counts move charge from anions to cations, so they compare only between sites with like neighbours, and to about 0.03 electron. In our tests such counts followed large changes of a gradient, but not always those of about 10%.", "Where the asymmetry is near 1, Vzz's sign and axis say little.", "The remaining notes are on the crystal's structure and ground state.", "The electrons with a U may settle in several states, and this is the lowest that a search found in this cell."]}, "run_times": {"this_property": ["r²SCAN+U+rVV10 single point with electric field gradients (36 atoms, 48 k-points, spin-polarised): 1.9 min on 16 vCPUs (Intel Xeon).", "r²SCAN+U+rVV10 single point (36 atoms, 48 k-points, spin-polarised): 2.3 min on 16 vCPUs (Intel Xeon).", "Together these used 67 vCPU-minutes."]}}